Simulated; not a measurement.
{"formula": "RbSbOSe", "space_group": "Cc", "property": "electric field gradients and quadrupole couplings", "method": {"name": "r²SCAN+rVV10", "program": "dft", "known_error": "In our tests on 74 crystals, 83 quadrupole couplings of various elements lay typically 10% from the measured ones, and within 25% four times in five, though small ones can be far off."}, "notes": ["The gradients are for atoms at rest. Vzz is the tensor's principal value of largest size. A coupling is the size of eQVzz/h, for the isotope's tabulated quadrupole moment Q (Stone, IAEA, INDC(NDS)-0833, 2021).", "Spin–orbit coupling is left out, which can move the gradients at and beside Sb. In our tests it moved some heavy elements' by next to nothing, and Bi's in Bi₂Se₃ by over half.", "The remaining notes are on the crystal's structure and ground state.", "The gap in r²SCAN+rVV10 is typically 20 to 30% too narrow, by our tests.", "With spin–orbit coupling a gap in r²SCAN+rVV10 is usually too narrow, so it needn't be nearer the real one than the gap without."], "caution": "Some of these results are doubtful; see the notes after them.", "structure": {"cell": {"a": 7.435, "b": 11.333, "c": 5.871, "beta": 113.4}, "sites": [["Rb", "4a", 0, 0.1314, 0], ["Sb", "4a", 0.0398, 0.4361, 0.7442], ["O", "4a", 0.2148, 0.4969, 0.0907], ["Se", "4a", 0.3119, 0.1159, 0.6549]], "relaxed_in": "r²SCAN+rVV10", "starting_structure": "a calculated one from the Open Quantum Materials Database"}, "values": {"sites": {"Rb": {"Vzz_1e21_V_per_m2": 2.02, "asymmetry": 0.55, "isotope": "87Rb", "quadrupole_coupling_size_MHz": 6.51, "highest_NQR_line_MHz": 3.41}, "Sb": {"Vzz_1e21_V_per_m2": -32.0, "asymmetry": 0.32, "Vzz_axis": "at 63° to its shortest bond (to O)", "isotope": "121Sb", "quadrupole_coupling_size_MHz": 421, "highest_NQR_line_MHz": 124}, "O": {"Vzz_1e21_V_per_m2": -9.13, "asymmetry": 0.83, "isotope": "17O", "quadrupole_coupling_size_MHz": 5.65, "highest_NQR_line_MHz": 1.54}, "Se": {"Vzz_1e21_V_per_m2": 31.2, "asymmetry": 0.36}}}, "ground_state": {"method": "r²SCAN+rVV10", "program": "dft", "energy_above_hull_meV_per_atom": 39, "magnetic_order": "none"}, "notes_on_the_results": {"notes": ["By Löwdin's projections, Sb's p orbital along the axis of Vzz holds 1.00 electrons, and the two across it 0.63 each on average. These counts move charge from anions to cations, so they compare only between sites with like neighbours, and to about 0.03 electron. In our tests such counts followed large changes of a gradient, but not always those of about 10%.", "Where the asymmetry is near 1, Vzz's sign and axis say little."]}, "run_times": {"this_property": ["r²SCAN+rVV10 single point with electric field gradients (8 atoms, 180 k-points): 52 s on 4 vCPUs (Intel Xeon).", "r²SCAN+rVV10 single point (8 atoms, 180 k-points): 54 s on 4 vCPUs (Intel Xeon).", "Together these used 7.1 vCPU-minutes."]}}